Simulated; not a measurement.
{"formula": "Te2SeO7", "space_group": "Pmn2_1", "property": "phonon spectrum", "method": {"name": "harmonic phonons by finite displacements in r²SCAN+rVV10", "program": "The DFT code for the forces and phonopy 4.13 for the interpolation, with our own scripts for the force constants and sums", "known_error": "In our tests of r²SCAN on insulators without moments, the highest optical frequency at Γ, without any longitudinal shift, was typically 1.3% from the measured one (91 crystals) and the entropy at 298 K 1.2% (62), with nine in ten within about 6 and 4%, but one soft polar mode was 30% too low."}, "notes": ["The force constants are from frozen waves at 8 distinct wavevectors, on a superlattice that is at least 9 Å across.", "The LO–TO splitting is from Born charges and ε∞ found by perturbation theory with r²SCAN.", "The optical frequencies at Γ are without the shift of the longitudinal modes.", "The sums over the modes are given whether or not the crystal survives to each temperature, and leave out anharmonicity and thermal expansion.", "An instability between the calculated wavevectors could be missed, as could a weak one to a uniform strain.", "The Debye temperature is that of a Debye spectrum with the same mean frequency, and can lie far from the usual one, which rests on the sound waves.", "The dispersion's lines are in the reciprocal axes of the conventional cell, and run from Γ up to the wave that doubles the primitive cell. A point with * is interpolated, which is least sure for the lowest branches, and can make a real mode imaginary. At ζ = 0 the longitudinal modes have their shift for that direction. On a superlattice under 10 Å across, a low mode with * can be off by half or more, as one was in our test of HfVGe. Here the interpolation may well make the lowest modes too soft.", "Wavevectors q are in the reciprocal axes of the conventional cell.", "The values leave out spin–orbit coupling.", "The remaining notes are on the crystal's structure and ground state.", "The gap in r²SCAN+rVV10 is typically 20 to 30% too narrow, by our tests."], "caution": "Some of these results are doubtful; see the notes after them.", "values": {"has_imaginary_modes": false, "highest_frequency_cm-1": 933, "optical_frequencies_at_gamma_cm-1": [50, 60, 83, 94, 95, 112, 114, 117, 128, 134, 145, 156, 164, 166, 182, 188, 196, 200, 205, 208, 213, 226, 241, 257, 268, 294, 295, 315, 325, 349, 359, 366, 370, 402, 408, 408, 421, 435, 437, 461, 466, 474, 497, 613, 624, 625, 732, 733, 753, 783, 789, 816, 820, 828, 838, 881, 906], "highest_longitudinal_frequency_at_gamma_cm-1": 933, "frequencies_at_zone_boundary_cm-1": {"q = (1/2, 0, 0)": [28, 28, 50, 50, 66, 66, 92, 92, 111, 111, 127, 127, 151, 151, 163, 163, 177, 177, 184, 184, 211, 211, 215, 215, 230, 230, 270, 270, 299, 299, 320, 320, 361, 361, 366, 366, 405, 405, 421, 421, 437, 437, 464, 464, 487, 487, 625, 625, 711, 711, 750, 750, 787, 787, 820, 820, 848, 848, 894, 894], "q = (0, 1/2, 0)": [37, 41, 45, 53, 56, 71, 86, 87, 104, 114, 124, 129, 147, 154, 155, 170, 176, 185, 188, 192, 197, 205, 208, 211, 232, 246, 250, 267, 296, 301, 319, 319, 350, 361, 365, 381, 398, 413, 423, 427, 429, 455, 460, 468, 480, 525, 613, 624, 624, 734, 754, 784, 789, 795, 808, 822, 828, 842, 882, 933], "q = (1/2, 1/2, 0)": [39, 39, 49, 49, 79, 79, 86, 86, 108, 108, 126, 126, 142, 142, 174, 174, 176, 176, 185, 185, 204, 204, 208, 208, 231, 231, 252, 252, 304, 304, 318, 318, 362, 362, 372, 372, 404, 404, 427, 427, 438, 438, 464, 464, 498, 498, 624, 624, 680, 680, 754, 754, 787, 787, 825, 825, 842, 842, 903, 903], "q = (1/2, 1/2, 1/2)": [53, 53, 60, 60, 75, 75, 89, 89, 116, 116, 141, 141, 151, 151, 160, 160, 171, 171, 186, 186, 189, 189, 206, 206, 227, 227, 247, 247, 301, 301, 313, 313, 368, 368, 383, 383, 411, 411, 426, 426, 432, 432, 448, 448, 475, 475, 624, 624, 686, 686, 746, 746, 803, 803, 827, 827, 844, 844, 892, 892], "q = (1/2, 0, 1/2)": [53, 53, 67, 67, 76, 76, 89, 89, 124, 124, 146, 146, 152, 152, 160, 160, 163, 163, 184, 184, 189, 189, 208, 208, 227, 227, 244, 244, 301, 301, 316, 316, 370, 370, 384, 384, 408, 408, 422, 422, 436, 436, 449, 449, 474, 474, 623, 623, 685, 685, 749, 749, 806, 806, 828, 828, 845, 845, 890, 890], "q = (0, 1/2, 1/2)": [57, 57, 68, 68, 78, 78, 79, 79, 123, 123, 135, 135, 144, 144, 153, 153, 173, 173, 181, 181, 188, 188, 213, 213, 224, 224, 254, 254, 297, 297, 316, 316, 368, 368, 380, 380, 416, 416, 418, 418, 433, 433, 450, 450, 476, 476, 623, 623, 685, 685, 748, 748, 807, 807, 821, 821, 843, 843, 896, 896], "q = (0, 0, 1/2)": [66, 66, 71, 71, 77, 77, 79, 79, 123, 123, 139, 139, 154, 154, 156, 156, 171, 171, 174, 174, 189, 189, 204, 204, 228, 228, 257, 257, 299, 299, 315, 315, 366, 366, 388, 388, 412, 412, 418, 418, 432, 432, 449, 449, 476, 476, 623, 623, 687, 687, 747, 747, 811, 811, 822, 822, 846, 846, 893, 893]}, "dispersion_cm-1": {"(ζ, 0, 0)": {"ζ = 0": [0, 0, 0, 50, 60, 83, 94, 95, 112, 117, 128, 134, 145, 150, 156, 164, 166, 182, 188, 196, 203, 205, 208, 221, 226, 241, 257, 291, 294, 295, 315, 325, 359, 359, 366, 370, 402, 408, 408, 435, 437, 437, 461, 467, 474, 497, 624, 625, 701, 732, 733, 759, 783, 789, 816, 828, 838, 856, 881, 906], "ζ = 1/4*": [19, 20, 34, 49, 56, 87, 88, 94, 111, 114, 127, 135, 141, 154, 163, 164, 167, 182, 183, 194, 204, 206, 217, 219, 223, 239, 261, 282, 296, 299, 316, 323, 359, 362, 364, 369, 403, 408, 412, 430, 437, 437, 462, 467, 478, 494, 624, 625, 704, 721, 742, 756, 784, 789, 817, 825, 842, 853, 885, 902], "ζ = 1/2": [28, 28, 50, 50, 66, 66, 92, 92, 111, 111, 127, 127, 151, 151, 163, 163, 177, 177, 184, 184, 211, 211, 215, 215, 230, 230, 270, 270, 299, 299, 320, 320, 361, 361, 366, 366, 405, 405, 421, 421, 437, 437, 464, 464, 487, 487, 625, 625, 711, 711, 750, 750, 787, 787, 820, 820, 848, 848, 894, 894]}, "(0, ζ, 0)": {"ζ = 0": [0, 0, 0, 50, 60, 83, 95, 97, 112, 114, 121, 128, 134, 145, 156, 166, 182, 187, 189, 196, 200, 208, 208, 213, 226, 241, 264, 268, 295, 302, 315, 325, 349, 359, 367, 370, 402, 408, 421, 435, 437, 446, 466, 469, 474, 526, 613, 624, 625, 733, 753, 783, 789, 802, 816, 820, 829, 838, 881, 933], "ζ = 1/4*": [25, 26, 35, 50, 56, 82, 84, 95, 107, 119, 123, 130, 136, 150, 161, 162, 181, 186, 187, 192, 202, 206, 209, 211, 230, 241, 259, 267, 296, 302, 316, 323, 348, 360, 366, 376, 400, 411, 422, 431, 433, 450, 465, 467, 478, 525, 613, 624, 624, 734, 754, 783, 789, 798, 814, 819, 829, 841, 881, 933], "ζ = 1/2": [37, 41, 45, 53, 56, 71, 86, 87, 104, 114, 124, 129, 147, 154, 155, 170, 176, 185, 188, 192, 197, 205, 208, 211, 232, 246, 250, 267, 296, 301, 319, 319, 350, 361, 365, 381, 398, 413, 423, 427, 429, 455, 460, 468, 480, 525, 613, 624, 624, 734, 754, 784, 789, 795, 808, 822, 828, 842, 882, 933]}, "(0, 0, ζ)": {"ζ = 0": [0, 0, 0, 50, 60, 88, 94, 95, 114, 117, 125, 128, 134, 145, 164, 166, 171, 182, 188, 196, 200, 205, 208, 213, 226, 248, 257, 268, 294, 313, 325, 335, 349, 366, 368, 370, 402, 408, 411, 421, 437, 438, 461, 466, 476, 497, 613, 625, 714, 732, 733, 753, 783, 812, 820, 828, 838, 857, 889, 906], "ζ = 1/4*": [34, 36, 56, 57, 65, 76, 91, 93, 121, 128, 132, 134, 142, 145, 155, 163, 176, 179, 183, 190, 191, 202, 204, 207, 230, 235, 244, 268, 303, 303, 313, 328, 358, 366, 379, 380, 409, 409, 415, 418, 437, 439, 451, 459, 475, 488, 617, 625, 700, 705, 740, 751, 800, 816, 821, 831, 833, 854, 889, 902], "ζ = 1/2": [66, 66, 71, 71, 77, 77, 79, 79, 123, 123, 139, 139, 154, 154, 156, 156, 171, 171, 174, 174, 189, 189, 204, 204, 228, 228, 257, 257, 299, 299, 315, 315, 366, 366, 388, 388, 412, 412, 418, 418, 432, 432, 449, 449, 476, 476, 623, 623, 687, 687, 747, 747, 811, 811, 822, 822, 846, 846, 893, 893]}}, "density_of_states": {"bin_width_cm-1": 50, "percent_of_modes": [3, 10, 9, 13, 9, 3, 6, 7, 11, 6, 0, 0, 3, 2, 3, 3, 8, 3, 1]}, "mean_frequency_cm-1": 369, "mean_frequency_by_element_cm-1": {"Te": 176, "Se": 329, "O": 429}, "debye_temperature_of_the_mean_frequency_K": 707, "widest_gap_cm-1": 87, "branch_groups": [{"branches": 8, "range_cm-1": [0, 97], "kinetic_energy_percent": {"Te": 51, "O": 31, "Se": 18}}, {"branches": 24, "range_cm-1": [104, 335], "kinetic_energy_percent": {"O": 63, "Te": 28}}, {"branches": 4, "range_cm-1": [348, 388], "kinetic_energy_percent": {"O": 85, "Se": 14}}, {"branches": 10, "range_cm-1": [398, 526], "kinetic_energy_percent": {"O": 85}}, {"branches": 12, "range_cm-1": [613, 857], "kinetic_energy_percent": {"O": 90}}, {"branches": 2, "range_cm-1": [881, 933], "kinetic_energy_percent": {"O": 80, "Se": 19}}], "zero_point_energy_meV_per_atom": 68.6, "vibrational_free_energy_meV_per_atom": {"50 K": 68, "100 K": 66, "200 K": 54, "298 K": 35, "600 K": -58, "1000 K": -237}, "vibrational_entropy_J_per_K_mol_atoms": {"50 K": 2.4, "100 K": 6.8, "200 K": 15.1, "298 K": 21.9, "600 K": 36.6, "1000 K": 48.6}, "isochoric_heat_capacity_J_per_K_mol_atoms": {"50 K": 4.0, "100 K": 8.9, "200 K": 15.2, "298 K": 18.7, "600 K": 22.8, "1000 K": 24.1}, "isochoric_specific_heat_at_298_K_J_per_g_K": 0.419, "mean_on_site_force_constant_N_per_m": {"Te": 377, "Se": 887, "O": 233}, "rms_displacement_along_one_axis_at_298_K_Å": null, "rms_displacement_along_one_axis_at_0_K_Å": {"Te": 0.037, "Se": 0.04, "O": 0.065}, "rms_displacement_by_axis_at_298_K_Å": null}, "structure": {"cell": {"a": 8.577, "b": 7.371, "c": 4.768}, "sites": [["Te", "4b", 0.2062, 0.1709, 0], ["Se", "2a", 0, 0.4595, 0.4315], ["O", "2a", 0, 0.103, 0.1293], ["O", "2a", 0, 0.3027, 0.6792], ["O", "2a", 0, 0.6649, 0.5561], ["O", "4b", 0.1588, 0.431, 0.2363], ["O", "4b", 0.2147, 0.9165, 0.8469]], "relaxed_in": "r²SCAN+rVV10", "starting_structure": "a calculated one from the Open Quantum Materials Database"}, "ground_state": {"method": "r²SCAN+rVV10", "program": "dft", "energy_above_hull_meV_per_atom": 37, "magnetic_order": "none"}, "notes_on_the_results": {"notes": ["The zone's boundary is listed only where a wave doubles the cell. The softest mode there has 67% of its kinetic energy on Te, 23% on O and 11% on Se. O moves furthest.", "In the interpolation, a few waves near zero frequency give 43% of the atoms' mass-weighted mean square displacement when warm. So the displacements at 298 K are unsettled and may be far off, and those at 0 K and the sums at 50 to 200 K are less sure than the rest.", "The displacements at 0 K are rough, since they rest on long waves that slide layers, chains or molecules past one another."]}, "run_times": {"this_property": ["r²SCAN+rVV10 single point, 35 runs (20 atoms, 32 k-points): 20 to 28 s each on 4 vCPUs (AMD EPYC), summing to 14 min.", "r²SCAN+rVV10 single point, 111 runs (40 atoms, 16 k-points): 14 to 33 s each on 16 vCPUs (AMD EPYC), summing to 35 min.", "r²SCAN DFPT permittivity and Born charges with their ground state (20 atoms, 45 k-points, further k-points of its own for the field's response): 19 s on 16 vCPUs (AMD EPYC).", "phonopy, phonon spectrum and thermal properties from given force constants (20 atoms): 6 s on 4 vCPUs (Intel Xeon).", "phonopy, phonon density of states from given force constants (20 atoms): 3 s on 4 vCPUs (Intel Xeon).", "phonopy, phonon dispersion from given force constants (20 atoms): 2 s on 4 vCPUs (Intel Xeon).", "Together these used 10 vCPU-hours."]}}